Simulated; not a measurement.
{"formula": "Zr2PtGe2", "space_group": "P4/mbm", "property": "band gap", "method": {"name": "HSE06, without phonons or spin–orbit coupling", "program": "dft", "known_error": "In our tests HSE06 closed several narrow gaps, of up to 0.3 eV, and an optical one of 0.75 eV. A zero can also be false where the real crystal has a lower symmetry."}, "values": {"band_gap_eV": 0.0, "band_gap_with_spin_orbit_eV": null}, "structure": {"cell": {"a": 6.565, "c": 4.127}, "sites": [["Zr", "4g", 0.1718, 0.6718, 0], ["Pt", "2b", 0, 0, 0.5], ["Ge", "4h", 0.3667, 0.8667, 0.5]], "relaxed_in": "r²SCAN", "starting_structure": "a calculated one from the Open Quantum Materials Database"}, "ground_state": {"method": "r²SCAN", "program": "dft", "energy_above_hull_meV_per_atom": 129, "band_gap_eV": 0.0, "band_gap_with_spin_orbit_eV": 0.0, "magnetic_order": "none"}, "notes_on_the_results": {"notes": ["HSE06 with spin–orbit coupling wasn't run, since so plain a metal would have no gap with it either."]}, "run_times": {"this_property": ["HSE06 single point with band energies (10 atoms, 108 k-points, bands at 9 k-points): 41 s on 16 vCPUs (Intel Xeon)."]}}